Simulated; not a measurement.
{"formula": "CoSb2O6", "space_group": "P4_2/mnm", "property": "relaxed structure and ground state", "method": {"name": "revPBE+D3", "program": "dft", "in_general": "The crystal is relaxed with density functional theory in a plane-wave PAW code, using revPBE+D3, with spin. That is revPBE, a GGA functional, with the D3(BJ) correction for dispersion forces. DFT starts from a learned potential's guess (PET-MAD or PET-OMat) where that lies near the starting structure, and from the starting structure too where the guess goes far. A few collinear magnetic orders are tried wherever a moment survives, and the relaxation keeps the starting symmetry unless such an order lowers it. All this is at 0 K, for perfectly ordered crystals, without zero-point energy, spin–orbit coupling or a Hubbard U.", "caveats": ["The ground state's runs didn't search the filling of the open d or f shell, so a state of lower energy, perhaps with a gap, may have been missed."]}, "caution": "Some of these results are doubtful; see the notes after them.", "values": {"volume_Å3_per_atom": 11.6, "density_g_per_cm3": 6.33, "formation_energy_eV_per_atom": -1.219, "band_gap_eV": 0.0, "magnetic_order": "antiferromagnetic", "net_spin_moment_μB_per_formula_unit": 0.0, "largest_atomic_spin_moment_μB": 2.49}, "structure": {"cell": {"a": 4.692, "c": 9.49}, "sites": [["Co", "2a", 0, 0, 0], ["Sb", "4e", 0, 0, 0.3329], ["O", "4f", 0.3071, 0.3071, 0], ["O", "8j", 0.3031, 0.3031, 0.3288]], "relaxed_in": "revPBE+D3", "starting_structure": "a measured one from the Crystallography Open Database", "before_relaxation": {"space_group": "P4_2/mnm", "cell": {"a": 4.65, "c": 9.276}, "sites": [["Co", "2a", 0, 0, 0], ["Sb", "4e", 0, 0, 0.3358], ["O", "4f", 0.3082, 0.3082, 0], ["O", "8j", 0.3026, 0.3026, 0.3264]]}}, "measured": ["Measured at an unlisted temperature: a = 4.650 Å and c = 9.276 Å (Reimers et al., Journal of Solid State Chemistry 83, 20, 1989; COD 1530639). The relaxed volume is 4.2% larger. In the measured cell, the relaxed fractional coordinates put every atom within 0.03 Å of its measured place."], "notes_on_the_results": {"notes": ["Relaxed CoSb₂O₆: space group P4_2/mnm, 18 atoms in the primitive cell, 11.60 Å³ per atom, 6.33 g/cm³", "Neighbours: Co has 6 O (2 at 2.04 and 4 at 2.08 Å) [CoO₆ octahedron, angles 78 to 102°]. Sb has 6 O (2 at 2.01, 2 at 2.02 and 2 at 2.04 Å) [SbO₆ octahedron, angles 78 to 101°]. O1 has 2 Sb at 2.04 Å and 1 Co at 2.04 Å. O2 has 2 Sb at 2.01 and 2.02 Å and 1 Co at 2.08 Å. The shortest Co–Sb distance is 3.16 Å and Sb–Sb 3.17 Å.", "Formation energy: −1.219 eV per atom, from ferromagnetic hcp Co (space group P6_3/mmc), rhombohedral Sb (space group R-3m) and O₂ molecules.", "D3's coefficients for Co aren't steady in this crystal. As its lengths go from 85% to 102%, their change moves D3's energy by 25 meV per atom, by the program s-dftd3. In our tests of HSE06+D3, crystals in which it moved by over 8 meV per atom typically came out 2% larger in volume than in r²SCAN+rVV10, and others 3% smaller. So this cell and its energy may be false.", "Magnetism: antiferromagnetic, with no net moment. Spins are opposed in half of the Co–Co pairs at 4.69 Å and in half at 5.79 Å. The spins form (100) layers 2.3 Å apart, two up and two down. The moments within atomic spheres, whose radii are about 0.4 of each atom's shortest bond and so grow with it, are Co ±2.49, O1 ±0.04, O2 ±0.04 μB.", "This is the lowest state found from six collinear starts. On the structure relaxed from parallel spins, rougher runs with fewer k-points give the states these energies in meV per Co, by the share of Co–Co pairs that are opposed: this order (half at 4.69 Å and half at 5.79 Å), −9.1; parallel, 0; none at 4.69 Å and half at 5.79 Å, +3.6; all at 4.69 Å and half at 5.79 Å, +6.5. With the full k-points, and relaxed only where that promised a gain, this state lies 9.6 meV per Co below parallel spins. Relaxing this order promised next to no gain, so its structure is the one to which the parallel start relaxed. The list leaves out further states, from +7.6 up.", "Band gap (revPBE+D3): none, or under 0.05 eV, as the valence and conduction bands touch or nearly do. The density of states at the Fermi level, averaged over about 0.1 eV, is 0.15 per eV per atom."], "on_the_method": {"caveats": ["D3's coefficients for Co aren't steady in this crystal. As its lengths go from 85% to 102%, their change moves D3's energy by 25 meV per atom, by the program s-dftd3. In our tests of HSE06+D3, crystals in which it moved by over 8 meV per atom typically came out 2% larger in volume than in r²SCAN+rVV10, and others 3% smaller. So this cell and its energy may be false.", "D3's coefficients change steeply with this crystal's size, which may have given it a false cell, energy, modulus or magnetic order."]}}, "run_times": {"this_calculation": ["revPBE+D3 single point, 7 runs: from 17 s (18 atoms, 100 k-points, light settings) to 71 s (36 atoms, 50 k-points, spin-polarised, light settings) on 4 vCPUs (Intel Xeon), summing to 3.9 min.", "revPBE+D3 single point, 5 runs (spin-polarised): from 13 s (36 atoms, 54 k-points, light settings) to 2.1 min (36 atoms, 216 k-points) on 16 vCPUs, summing to 3.6 min.", "revPBE+D3 relaxation, 2 runs (18 atoms, 192 k-points): 13 s (spin-polarised, 7 steps) and 13 s (8 steps) on 16 vCPUs.", "revPBE+D3 single point with band energies, 3 runs (36 atoms, 216 k-points, spin-polarised): from 2.3 min (bands at 10 k-points) to 2.9 min (bands at 129 k-points) on 16 vCPUs (Intel Xeon), summing to 8.0 min.", "s-dftd3, D3 dispersion energies at several volumes (18 atoms): 1 s on 4 vCPUs (AMD EPYC).", "Together these used 3.5 vCPU-hours."]}}